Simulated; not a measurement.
{"formula": "ZrW2O8", "space_group": "Pmn2_1", "property": "band gap under pressure", "method": {"name": "r²SCAN, from cells of slightly less and more volume with the shape and atoms relaxed, at 0 K", "program": "dft", "known_error": "In our tests of r²SCAN on nine mostly stiff crystals without moments, the gap's dE/d ln V was on average 1.0 eV from the measured one and its dE/dP 7 meV per GPa, though a soft crystal's error per GPa can be many times that."}, "notes": ["The slopes leave out spin–orbit coupling, which can change them.", "The remaining notes are on the crystal's structure and ground state.", "In a wide-gap oxide of Ti, V, Nb, Ta, Mo or W, the gap in r²SCAN is typically 0 to 15% below the measured edge of absorption, by our tests."], "caution": "Some of these results are doubtful; see the notes after them.", "structure": {"cell": {"a": 5.931, "b": 7.301, "c": 9.2}, "sites": [["Zr", "2a", 0, 0.2382, 0], ["W", "2a", 0, 0.0837, 0.4043], ["W", "2a", 0, 0.5363, 0.67], ["O", "2a", 0, 0.1288, 0.2139], ["O", "2a", 0, 0.2867, 0.5027], ["O", "2a", 0, 0.3404, 0.7933], ["O", "2a", 0, 0.7151, 0.7906], ["O", "4b", 0.2433, 0.4191, 0.0697], ["O", "4b", 0.2427, 0.9506, 0.4508]], "relaxed_in": "r²SCAN", "starting_structure": "a guess, made by putting other elements into another crystal's structure, and relaxing or resizing it with learned potentials"}, "values": {"gap_slope_with_pressure_meV_per_GPa": null, "gap_slope_with_log_volume_eV": null, "least_direct_gap_slope_with_log_volume_eV": -0.17, "hydrostatic_bulk_modulus_GPa": 74.2}, "measured": ["Measured on ZrW2O8 (cubic, P213): bulk modulus 72.5 GPa.", "Measured on ZrW2O8 (alpha, cubic, P213): bulk modulus 74.5 GPa (300 K, resonant ultrasound).", "Measured on ZrW2O8 (alpha, cubic, P213): bulk modulus 75.5 GPa (single crystal, 300 K, pulse-echo ultrasound)."], "ground_state": {"method": "r²SCAN", "program": "dft", "energy_above_hull_meV_per_atom": 46, "band_gap_eV": 3.92, "band_gap_with_spin_orbit_eV": 3.9, "magnetic_order": "none"}, "notes_on_the_results": {"notes": ["With 2% less and more volume (steps of 0.02 in ln V), and the shape and atoms relaxed, the pressure changes by +1.51 and −1.46 GPa, which is a bulk modulus of 74.2 GPa. Each 1% of volume changes a by 0.24%, b by 0.48% and c by 0.28%.", "The r²SCAN gap changes by +19 meV when squeezed and by −1 meV when stretched. Those make no single slope. The squeezed side alone gives a dE/d ln V of −0.95 eV and the stretched side −0.07, and neither counts as a result.", "The least direct gap changes by +6 meV when squeezed and by 0 meV when stretched, so its dE/d ln V is −0.17 eV and its dE/dP is 2.2 meV per GPa. The two sides differ, so that slope is rough.", "A slope of under 1 eV in the volume is within the method's error, so even its sign is unsure."]}, "run_times": {"this_property": ["r²SCAN relaxation in a fixed cell, 6 runs (22 atoms, 96 k-points): from 18 s (3 steps) to 44 s (7 steps) on 16 vCPUs (AMD EPYC), summing to 3.5 min.", "r²SCAN single point with band energies, 3 runs (22 atoms, 24 k-points, bands at 29 k-points): 8 to 15 s each on 16 vCPUs (AMD EPYC), summing to 34 s.", "Together these used 64 vCPU-minutes."]}}